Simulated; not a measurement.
{"formula": "SrAgBi", "space_group": "Pnma", "property": "relaxed structure and formation energy", "method": {"name": "r²SCAN+rVV10", "program": "dft"}, "notes": ["DFT took every step of the relaxation. No distortion of lower symmetry was looked for, except any that an order of spins or orbitals brings, so the crystal may be unstable against one.", "The values with spin–orbit coupling rest on a further run, with no atom moved. All the others leave it out. In our tests on four compounds of Pb, formation energies lay 0.12 eV per atom below measured enthalpies on average without the coupling, and 0.03 below with it.", "The hull is built from a list of measured and predicted phases of these elements, in the same method. Most of those were relaxed by a learned potential and then loosely by DFT, which in a few left the potential's cell as it was.", "In our tests the cohesive energies of 22 transition metals missed by 0.4 eV per atom on average, and a compound carries its elements' errors in proportion.", "Without spin–orbit coupling, which lowers free atoms of Tl, Pb, Bi and Po, the cohesive energy is too high.", "The formation energy is relative to fcc Sr (ferromagnetic in r²SCAN+rVV10, unlike the real metal; the moments lower that metal by about 8 meV per Sr atom), fcc Ag and rhombohedral Bi."], "caution": "Some of these results are doubtful; see the notes after them.", "values": {"formation_energy_eV_per_atom": -0.708, "energy_above_hull_meV_per_atom": 6, "cohesive_energy_eV_per_atom": 3.26, "band_gap_eV": 0.0, "states_at_fermi_level_per_eV_per_atom": 0.009, "unenhanced_sommerfeld_coefficient_mJ_per_K2_per_mol_of_atoms": 0.02, "density_g_per_cm3": 7.81, "volume_Å3_per_atom": 28.67, "magnetic_order": "none", "formation_energy_with_spin_orbit_eV_per_atom": -0.687, "band_gap_with_spin_orbit_eV": 0.0, "states_at_fermi_level_with_spin_orbit_per_eV_per_atom": 0.05, "dimensions_of_bonding": 3, "is_polar": false, "nearest_neighbours_Å": {"Ag–Bi": 2.88, "Sr–Ag": 3.39}, "neighbours": {"Sr": "6 Ag at 3.39 to 3.72 Å and 6 Bi at 3.46 to 3.70 Å", "Ag": "4 Bi (2 at 2.88, 1 at 2.89 and 1 at 3.35 Å) and 6 Sr at 3.39 to 3.72 Å", "Bi": "4 Ag (2 at 2.88, 1 at 2.89 and 1 at 3.35 Å) and 6 Sr at 3.46 to 3.70 Å"}, "lowest_mixture_of_other_formulas": [{"formula": "Sr11Bi10", "space_group": "I4/mmm", "share_of_atoms": 0.538, "formation_energy_eV_per_atom": -1.06, "structure_is_from": "the Materials Project"}, {"formula": "Ag", "share_of_atoms": 0.333}, {"formula": "Sr2Bi3", "space_group": "Pnna", "share_of_atoms": 0.128, "formation_energy_eV_per_atom": -0.855, "structure_is_from": "the Materials Project"}], "energy_above_that_mixture_meV_per_atom": -27, "lower_form_from_a_second_start": {"space_group": "P6_3/mmc", "cell": {"a": 4.879, "c": 8.599}, "sites": [["Sr", "2a", 0, 0, 0], ["Ag", "2c", "1/3", "2/3", 0.25], ["Bi", "2d", "1/3", "2/3", 0.75]]}}, "measured": ["Measured on SrAgBi (P63/mmc): volume 29.10 Å³/atom (diffraction)."], "structure": {"cell": {"a": 8.206, "b": 4.921, "c": 8.519}, "sites": [["Sr", "4c", 0.0019, 0.25, 0.2141], ["Ag", "4c", 0.1866, 0.25, 0.5812], ["Bi", "4c", 0.279, 0.25, 0.9084]], "relaxed_in": "r²SCAN+rVV10", "before_relaxation": {"source": "a calculated one from the Alexandria database", "space_group": "Pnma", "cell": {"a": 8.32, "b": 4.995, "c": 8.646}, "sites": [["Sr", "4c", 0.0022, 0.25, 0.213], ["Ag", "4c", 0.1858, 0.25, 0.5809], ["Bi", "4c", 0.2801, 0.25, 0.9078]]}}, "notes_on_the_results": {"notes": ["The states at the Fermi level are averaged over about 0.1 eV. The mesh of k-points doesn't resolve so few, so they and the Sommerfeld coefficient are only rough.", "Started from a learned potential's guess instead, DFT relaxes the crystal into another form, with space group P6_3/mmc and 29.54 Å³ per atom, which is 6 meV per atom lower.", "Neighbours in that form: Sr has 6 Ag at 3.54 Å and 6 Bi at 3.54 Å. Ag has 3 Bi at 2.82 Å and 6 Sr at 3.54 Å. Bi has 3 Ag at 2.82 Å and 6 Sr at 3.54 Å.", "The other values and the later notes are of the crystal, and not of that form.", "The crystal lies 6 meV per atom above another structure of this formula, a measured one (COD 1509243) in space group P6_3/mmc. That structure has a formation energy of −0.714 eV per atom and 29.5 Å³ per atom, and is listed with 6 atoms in its primitive cell. On its own mesh of k-points, that structure's gap is zero in r²SCAN+rVV10.", "No moments survive from a start with parallel spins.", "Any gap is under 0.05 eV, as the valence and conduction bands touch or nearly do. They are at most 0.01 eV apart.", "With spin–orbit coupling it has no gap, as the valence and conduction bands touch.", "Its bands, in r²SCAN+rVV10, touch or overlap only slightly, and that functional can close a real gap."], "on_the_method": {"known_error": "On compounds with a large volume per atom in our tests, it missed measured formation enthalpies by 0.06 eV per atom and volumes by 1.7% on average. Its competing phases and elements may have used any of our builds. Put on one zero, their energies agreed within 0.13 meV per atom in nine of ten, but about one magnetic run in fifty ended in another state."}}, "run_times": {"relaxation_and_ground_state": ["The learned potential PET-MAD, first guess at the structure, which DFT may not use (12 atoms): 11 s on 4 vCPUs (AMD EPYC).", "r²SCAN+rVV10 single point, 7 runs (12 atoms): from 10 s (45 k-points, light settings) to 16 s (45 k-points, spin-polarised, light settings) on 4 vCPUs, summing to 91 s.", "r²SCAN+rVV10 single point, 2 runs (12 atoms, 90 k-points, spin-polarised, light settings): 11 to 16 s each on 16 vCPUs (Intel Xeon).", "r²SCAN+rVV10 relaxation, 3 runs (12 atoms): from 10 s (54 k-points, 4 steps) to 45 s (108 k-points, 6 steps) on 16 vCPUs (Intel Xeon), summing to 68 s.", "r²SCAN+rVV10 relaxation (12 atoms, 24 k-points, 3 steps): 9 s on 4 vCPUs (AMD EPYC).", "r²SCAN+rVV10 single point with band energies, 2 runs (12 atoms, 72 k-points): 20 s (bands at 87 k-points) and 34 s (bands at 391 k-points) on 16 vCPUs.", "r²SCAN+rVV10 single point with band energies, 4 runs (12 atoms, 72 k-points): from 9 s (bands at 8 k-points) to 20 s (bands at 14 k-points) on 4 vCPUs, summing to 62 s.", "r²SCAN+rVV10 single point with density of states (12 atoms, 54 k-points, 432-point k-mesh for the density of states): 20 s on 16 vCPUs (Intel Xeon).", "r²SCAN+rVV10+SOC single point with density of states (12 atoms, 54 k-points, 432-point k-mesh for the density of states): 5.8 min on 16 vCPUs (Intel Xeon).", "r²SCAN+rVV10+SOC single point with band energies (12 atoms, 54 k-points, bands at 15 k-points): 30 s on 16 vCPUs (Intel Xeon).", "Together these used 2.6 vCPU-hours."]}}